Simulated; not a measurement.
{"formula": "Mg4Ga2Bi", "space_group": "I-4m2", "property": "optical response and colour of a metal", "method": {"name": "r²SCAN", "program": "dft", "known_error": "In our tests on 21 metals, its reflectance near 633 nm missed the measured one by 4 percentage points in the median, but by 19 to 28 in copper, TiN and AuAl₂, and in an earlier test by 38 in VN."}, "notes": ["The spectrum is that of independent particles, without local fields or spin–orbit coupling. The free electrons' damping isn't calculated, but taken as 0.1 eV. The transitions between bands are smeared by 0.1 eV, and their lifetimes, which would smooth peaks and dips, are left out.", "A reflectance is a flat surface's at normal incidence, and the colour is that of its mirror reflection in daylight. They and ε are means over polarisations. The film is free-standing and has that mean ε, and the sunlight is AM1.5G. The sphere is far smaller than the wavelength, and a value for a range is a mean over photon energy. The dip is the lowest clear local minimum from 390 to 750 nm, and its place is only rough.", "The lowest plasmon is taken as the first energy at which ε₁ rises through zero with an ε₂ under 2, or under 5 if that zero is sharp. The strongest peak of energy loss can lie far higher. Over 8 eV ε₁ often grazes zero, so the plasmon can be many eV wide, and another zero could have counted. Its energy hasn't been tested against measurement."], "structure": {"cell": {"a": 6.564, "c": 14.941}, "sites": [["Mg", "16j", 0.2463, 0.2504, 0.8587], ["Ga", "2a", 0, 0, 0], ["Ga", "2c", 0, 0.5, 0.25], ["Ga", "4e", 0, 0, 0.2525], ["Bi", "4f", 0, 0.5, 0.5064]], "relaxed_in": "r²SCAN", "starting_structure": "a calculated one from the Alexandria database"}, "values": {"unscreened_plasma_energy_of_free_electrons_eV": 3.66, "least_unscreened_plasma_energy_over_polarisations_eV": 3.44, "polarisation_of_plasmon_and_onset": "along c", "lowest_plasmon_eV": 12.68, "interband_onset_eV": null, "reflectance_percent": {"450 nm": 66, "550 nm": 61, "633 nm": 62, "650 nm": 62}, "permittivity_at_633_nm": {"ε1": -6.0, "ε2": 25}, "dip_in_reflectance": {"wavelength_nm": 580, "reflectance_percent": 61}, "interband_ε2": {"0.5 eV": 118, "0.75 eV": 64, "1 eV": 40, "1.25 eV": 31, "1.5 eV": 33, "2 eV": 24, "3 eV": 16, "5 eV": 3.5}, "plasmonic_quality_−ε1/ε2_at_633_nm": 0.24, "colour_CIELAB": {"L*": 83, "a*": 1, "b*": -3, "C*": 4}, "sunlight_absorbed_by_an_opaque_piece_percent": 33, "daylight_through_a_10_nm_film_percent": 17, "width_of_hyperbolic_range_eV": 0.0, "absorption_of_a_small_sphere_in_water_um2_per_um3": {"400 to 700 nm": 12, "700 to 1350 nm": 4.2}, "mean_interband_ε2_from_800_to_2500_nm": 50}, "ground_state": {"method": "r²SCAN", "program": "dft", "energy_above_hull_meV_per_atom": 111, "magnetic_order": "none"}, "notes_on_the_results": {"notes": ["The free electrons' plasma energy is 3.66 eV (3.4 across c and 4.1 along c). The plasmon is given for light polarised along c, where the crystal conducts best. That polarisation's ε₁ first rises through zero at 1.42 eV, but with an ε₂ of 32 that is too damped to count as a plasmon. The lowest zero that is sharp, or has little loss, is the plasmon at 12.68 eV.", "For light polarised along c, the ε₂ of the transitions between bands is already over 1 at 0.3 eV, the lowest energy that is looked at, so no onset is given. A clear window, in which it stays under 1 just above the plasmon, is looked for only where the plasmon lies under 5 eV.", "At 633 nm, depending on the polarisation, it reflects 60% across c and 64% along c, a contrast of 4 points.", "The absorption of a small sphere of it in water has no strong, clear peak between 0.5 and 5 eV, but rises to 88 μm² per μm³ by 5 eV. The sphere's plasmon needs ε₁ near −3.5 and a small ε₂.", "From 1.42 eV to 1.56 eV, ε₁ is negative for one polarisation and positive for another. But to count as hyperbolic it has to be larger in size than ε₂ in both, and no such range is 0.05 eV wide. Within that stretch it comes nearest at 1.48 eV, where ε is −8.6 + 32i across c and 2.1 + 35i along c."]}, "run_times": {"this_property": ["r²SCAN single point with independent-particle optics (14 atoms, 200 k-points, 100-point k-mesh for the optics, 173 bands, k·p interpolation between the k-points): 2.9 min on 4 vCPUs (AMD EPYC)."]}}